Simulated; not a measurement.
{"formula": "In2SiTe", "space_group": "I-42d", "property": "infrared spectrum", "method": {"name": "r²SCAN+rVV10, from the harmonic vibrations at Γ and the Born charges, with the response to a field in r²SCAN", "program": "dft", "known_error": "In our tests of r²SCAN on 200 measured infrared and Raman lines of 41 crystals, half of the frequencies were within 1.6% and nine in ten within 7%, soft ones worst, but no intensity was compared with a measurement."}, "notes": ["By symmetry, the optical modes are A1 + 3B1, seen in Raman spectra alone; 3B2 + 6E, seen in both Raman and infrared spectra; and 2A2, seen in neither.", "Only a few kinds of bond are examined in naming a mode's motion, so it may also stretch others.", "The lines are at their harmonic, transverse frequencies. Stability away from Γ wasn't calculated. Intensities are areas, averaged over directions and for a mole of the formula as it's written. A relative one has the largest as 100, and is null where symmetry forbids the line. Brackets give the direction of the field that is absorbed. Only the main shares of the kinetic energy are given.", "The values leave out spin–orbit coupling.", "The remaining notes are on the crystal's structure and ground state.", "Without spin–orbit coupling, a narrow gap in r²SCAN+rVV10 of a compound of Sb, Te, Hg or Tl can be too wide as well as too narrow.", "With spin–orbit coupling a gap in r²SCAN+rVV10 is usually too narrow, so it needn't be nearer the real one than the gap without."], "caution": "Some of these results are doubtful; see the notes after them.", "values": {"infrared_active_lines": 9, "strongest_line_cm-1": 135, "its_intensity_km_per_mol": 153, "total_intensity_km_per_mol": 700, "highest_polar_longitudinal_frequency_cm-1": 367, "lines": [{"frequency_cm-1": 42, "symmetry": "E (⊥ c)", "relative_intensity": 0, "raman_active": true, "kinetic_energy": "In 70%, Te 28%"}, {"frequency_cm-1": 68, "symmetry": "E (⊥ c)", "relative_intensity": 2, "raman_active": true, "kinetic_energy": "In 85%"}, {"frequency_cm-1": 69, "symmetry": "B1", "relative_intensity": null, "raman_active": true, "kinetic_energy": "In 67%, Te 30%"}, {"frequency_cm-1": 77, "symmetry": "B2 (∥ c)", "relative_intensity": 0, "raman_active": true, "kinetic_energy": "In 77%"}, {"frequency_cm-1": 125, "symmetry": "A2", "relative_intensity": null, "raman_active": false, "kinetic_energy": "In 100%"}, {"frequency_cm-1": 126, "symmetry": "B1", "relative_intensity": null, "raman_active": true, "kinetic_energy": "Te 70%, In 29%"}, {"frequency_cm-1": 127, "symmetry": "B2 (∥ c)", "relative_intensity": 61, "raman_active": true, "kinetic_energy": "Te 53%, In 47%"}, {"frequency_cm-1": 128, "symmetry": "E (⊥ c)", "relative_intensity": 59, "raman_active": true, "kinetic_energy": "Te 70%, In 27%"}, {"frequency_cm-1": 130, "symmetry": "A1", "relative_intensity": null, "raman_active": true, "kinetic_energy": "In 100%"}, {"frequency_cm-1": 135, "symmetry": "E (⊥ c)", "relative_intensity": 100, "raman_active": true, "kinetic_energy": "Te 66%, In 33%"}, {"frequency_cm-1": 171, "symmetry": "A2", "relative_intensity": null, "raman_active": false, "kinetic_energy": "In 100%"}, {"frequency_cm-1": 303, "symmetry": "E (⊥ c)", "relative_intensity": 80, "raman_active": true, "kinetic_energy": "Si 92%", "motion": "stretches In–Si"}, {"frequency_cm-1": 342, "symmetry": "E (⊥ c)", "relative_intensity": 81, "raman_active": true, "kinetic_energy": "Si 83%, In 17%", "motion": "stretches In–Si"}, {"frequency_cm-1": 343, "symmetry": "B1", "relative_intensity": null, "raman_active": true, "kinetic_energy": "Si 95%", "motion": "stretches In–Si"}, {"frequency_cm-1": 361, "symmetry": "B2 (∥ c)", "relative_intensity": 73, "raman_active": true, "kinetic_energy": "Si 83%, In 17%", "motion": "stretches In–Si"}]}, "structure": {"cell": {"a": 6.312, "c": 12.643}, "sites": [["In", "8d", 0.2011, 0.25, 0.125], ["Si", "4a", 0, 0, 0], ["Te", "4b", 0, 0, 0.5]], "relaxed_in": "r²SCAN+rVV10", "starting_structure": "a calculated one from the Alexandria database"}, "ground_state": {"method": "r²SCAN+rVV10", "program": "dft", "energy_above_hull_meV_per_atom": 81, "magnetic_order": "none"}, "notes_on_the_results": {"notes": ["The second strongest line, at 342 cm⁻¹, is 81% as strong as the strongest, so a small error could make them change places.", "The Born charges, as means over directions and each element's atoms, are 2.22 for In, −1.56 for Si and −2.89 for Te."]}, "run_times": {"this_property": ["r²SCAN+rVV10 finite-difference Γ-point phonons with their ground state (8 atoms, 5×5×5 k-mesh): 45 s on 16 vCPUs (AMD EPYC).", "r²SCAN DFPT permittivity and Born charges with their ground state (8 atoms, 5×5×5 k-mesh, 7×7×7 k-mesh for the density and further k-points of its own for the field's response): 91 s on 16 vCPUs (AMD EPYC).", "Together these used 36 vCPU-minutes."]}}